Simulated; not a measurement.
{"formula": "Na3LiI4", "space_group": "Cmmm", "property": "relaxed structure and formation energy", "method": {"name": "r²SCAN+rVV10", "program": "our DFT code"}, "notes": ["A learned potential took the relaxation's first steps, and DFT finished it. No distortion of lower symmetry was looked for, except any that an order of spins or orbitals brings, so the crystal may be unstable against one.", "The values with spin–orbit coupling rest on a further run, with no atom moved. All the others leave it out. In our tests on six compounds, our DFT code and VASP differed by 0.01 eV per atom on average in the coupling's effect on the formation energy.", "The hull is built from a list of measured and predicted phases of these elements, in the same method. Most of those were relaxed by a learned potential and then loosely by DFT, which in a few left the potential's cell as it was.", "A label such as Na1 counts that element's sites, in the structure's order.", "The formation energy is relative to bcc Na, bcc Li and solid I₂.", "The gap of a halide in r²SCAN+rVV10 is typically 25 to 35% too narrow, by our tests.", "With spin–orbit coupling a gap in r²SCAN+rVV10 is usually too narrow, so it needn't be nearer the real one than the gap without."], "caution": "Some of these results are doubtful; see the notes after them.", "values": {"formation_energy_eV_per_atom": -1.437, "energy_above_hull_meV_per_atom": 8, "cohesive_energy_eV_per_atom": 2.79, "band_gap_eV": 4.56, "gap_is_direct": true, "least_direct_gap_eV": 4.56, "density_g_per_cm3": 3.88, "volume_Å3_per_atom": 31.22, "magnetic_order": "none", "formation_energy_with_spin_orbit_eV_per_atom": -1.422, "band_gap_with_spin_orbit_eV": 4.23, "least_direct_gap_with_spin_orbit_eV": 4.23, "dimensions_of_bonding": 3, "is_polar": false, "nearest_neighbours_Å": {"Li–I": 3.07, "Na–I": 3.15}, "neighbours": {"Na1": "6 I at 3.22 Å [NaI₆ octahedron]", "Na2": "6 I at 3.15 Å [NaI₆ octahedron]", "Li": "6 I (2 at 3.07 and 4 at 3.08 Å) [LiI₆ octahedron]", "I1": "2 Li at 3.08 Å and 4 Na (2 at 3.15 and 2 at 3.22 Å)", "I2": "1 Li at 3.07 Å and 5 Na (4 at 3.15 and 1 at 3.22 Å)"}, "lowest_mixture_of_other_formulas": [{"formula": "NaI", "space_group": "Fm-3m", "share_of_atoms": 0.75, "formation_energy_eV_per_atom": -1.472, "structure_is_from": "the Materials Project"}, {"formula": "LiI", "space_group": "Fm-3m", "share_of_atoms": 0.25, "formation_energy_eV_per_atom": -1.365, "structure_is_from": "the Materials Project"}], "energy_above_that_mixture_meV_per_atom": 8}, "structure": {"cell": {"a": 8.924, "b": 12.594, "c": 4.444}, "sites": [["Na", "2a", 0, 0, 0], ["Na", "4f", 0.25, 0.25, 0.5], ["Li", "2b", 0.5, 0, 0], ["I", "4h", 0.2612, 0, 0.5], ["I", "4i", 0, 0.2559, 0]], "relaxed_in": "r²SCAN+rVV10", "before_relaxation": {"source": "a calculated one from the Alexandria database", "space_group": "Cmmm", "cell": {"a": 9.084, "b": 12.802, "c": 4.515}, "sites": [["Na", "2a", 0, 0, 0], ["Na", "4f", 0.25, 0.25, 0.5], ["Li", "2b", 0.5, 0, 0], ["I", "4h", 0.2627, 0, 0.5], ["I", "4i", 0, 0.2574, 0]]}}, "notes_on_the_results": {"notes": ["Through its 6 I, Na1 shares edges with 10 Na and 2 Li, and corners with 6 Li. Through its 6 I, Na2 shares edges with 8 Na and 4 Li, and corners with 6 Na (Na–I–Na 176 to 177°). Through its 6 I, Li shares edges with 10 Na and 2 Li, and corners with 6 Na.", "Learned potentials relaxed some other structures of this formula and put them higher, and DFT didn't calculate them, so one may still be lower. The nearest is in space group Cmcm, and is estimated to lie about 45 meV per atom higher.", "The relaxed crystal is itself among the listed phases, one from Alexandria.", "No moments survive from a start with parallel spins.", "The band gap is direct, at Γ."], "on_the_method": {"known_error": "On compounds with a large volume per atom in our tests, it missed measured formation enthalpies by 0.06 eV per atom and volumes by 1.7% on average. Its competing phases and elements may have used any of our builds. Put on one zero, their energies agreed within 0.13 meV per atom in nine of ten, but about one magnetic run in fifty ended in another state."}}, "run_times": {"relaxation_and_ground_state": ["The learned potential PET-MAD, first guess at the structure, which DFT may not use (8 atoms): 7 s on 4 vCPUs (AMD EPYC).", "Our DFT code, r²SCAN+rVV10 single point, 3 runs (8 atoms): from 7 s (32 k-points) to 13 s (144 k-points) on 4 vCPUs (Intel Xeon), summing to 28 s.", "Our DFT code, r²SCAN+rVV10 relaxation (8 atoms, 45 k-points, 4 steps): 18 s on 4 vCPUs (Intel Xeon).", "Our DFT code, r²SCAN+rVV10 single point with band energies, 2 runs (8 atoms, 45 k-points): 9 s (bands at 5 k-points) and 23 s (bands at 63 k-points) on 4 vCPUs (Intel Xeon).", "Our DFT code, r²SCAN+rVV10+SOC single point with band energies, 2 runs (8 atoms, 32 k-points): 6 s (bands at 9 k-points) and 8 s (with a search for the band edges over many further k-points) on 16 vCPUs (Intel Xeon).", "Together these used 9.4 vCPU-minutes."]}}